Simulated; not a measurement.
{"formula": "K3Nb3O6(BO3)2", "space_group": "P-62m", "property": "surface energy and band edges", "of": {"face": "(1 0 -1 1)", "termination": "half a plane of NbO, with K at 0.33 Å beneath it as cut"}, "method": {"name": "r²SCAN on a slab, with HSE06 for the band edges that are marked so", "program": "dft", "known_error": "In our tests on ten faces, ionisation energies were on average 0.4 eV off in HSE06 and 0.8 in r²SCAN, and up to 1.1 and 1.7 too low (MgO), and seven faces' affinities 0.3 and 0.4 eV off on average, and up to 0.9 and 1.2; the surface energy is untested."}, "notes": ["The band edges are the crystal's own, and leave out the face's states in the gap.", "The cut leaves half of one plane on each side, and a face that ends in a whole plane can have very different values.", "The cut breaks 22.4 K–O (2.79 to 3.13 Å) and 7.9 Nb–O (1.94 to 2.04 Å) bonds per nm², for the two new faces together.", "The slab is bare and stoichiometric. A learned potential (PET-OMat) chose its cut and starting positions, from which r²SCAN relaxed it, with its middle held. A reconstruction may have been missed.", "The remaining notes are on the crystal's structure and ground state.", "A measured crystal that otherwise matches it is reported with a distortion to a lower symmetry, which the calculated one lacks.", "The gap in r²SCAN is typically 20 to 30% too narrow, by our tests."], "caution": "Some of these results are doubtful; see the notes after them.", "structure": {"cell": {"a": 8.826, "c": 3.9}, "sites": [["K", "3f", 0.4048, 0, 0], ["Nb", "3g", 0.7539, 0, 0.5], ["B", "2d", "1/3", "2/3", 0.5], ["O", "3f", 0.736, 0, 0], ["O", "3g", 0.1786, 0, 0.5], ["O", "6k", 0.1891, 0.6861, 0.5]], "relaxed_in": "r²SCAN", "starting_structure": "a calculated one from the Materials Project", "slab": {"atoms": 200, "thickness_A": 17.4, "surface_cell": {"a": 8.83, "b": 17.16, "gamma": 90.0}}}, "values": {"surface_energy_J_per_m2": 0.93, "ionisation_energy_eV": 5.72, "electron_affinity_eV": 3.17, "ionisation_energy_hse06_eV": 6.43, "electron_affinity_hse06_eV": 2.96, "gap_at_face_eV": 2.29, "filled_surface_states_above_valence_top_eV": 0.27, "tensile_surface_stress_averaged_over_directions_N_per_m": 0.9, "outer_atoms_move_out_from_slab_middle_A": {"Nb": -0.32, "O": 0.48}}, "ground_state": {"method": "r²SCAN", "program": "dft", "energy_above_hull_meV_per_atom": 0, "magnetic_order": "none"}, "notes_on_the_results": {"notes": ["Relaxing forms new Nb–O bonds of 1.98 Å in place of severed ones.", "It moves K atoms by up to 2.9 Å, so the values are of a face that has rearranged, and may no longer end as it was cut.", "The surface energy isn't converged with thickness: a thinner slab gives 1.03 J/m².", "Another cut of this face, which the learned potential puts about as low or lower, wasn't calculated to the end or failed a check."]}, "run_times": {"this_property": ["The learned potential PET-OMat, first guess at the structure, which DFT may not use (20 atoms): 12 s on 4 vCPUs (AMD EPYC).", "The learned potential PET-OMat, screening and relaxations of candidate slabs, 4 runs (at most 128 atoms): from 2.5 min (1 face) to 11 min (9 faces) on 16 vCPUs (AMD EPYC), summing to 24 min.", "r²SCAN single point, 17 runs: from 11 s (40 atoms, 42 k-points) to 6.5 min (120 atoms, 35 k-points, cell with vacuum) on 16 vCPUs, summing to 29 min.", "r²SCAN single point, 5 runs: from 10 s (20 atoms, 63 k-points) to 25 s (40 atoms, 8 k-points, cell with vacuum) on 4 vCPUs, summing to 72 s.", "r²SCAN relaxation in a fixed cell, 4 runs (cell with vacuum): from 25 s (40 atoms, 10 k-points, 9 steps) to 3.3 min (200 atoms, 2 k-points, 10 steps) on 16 vCPUs, summing to 6.7 min.", "r²SCAN single point with band energies, 2 runs (cell with vacuum): 62 s (60 atoms, 18 k-points, bands at 26 k-points) and 6.8 min (200 atoms, 6 k-points, bands at 14 k-points) on 16 vCPUs.", "r²SCAN single point with band energies (20 atoms, 54 k-points, bands at 1 k-point): 10 s on 4 vCPUs (AMD EPYC).", "HSE06 single point, 3 runs: from 22 s (20 atoms, 54 k-points) to 3.0 min (120 atoms, 2 k-points, cell with vacuum) on 16 vCPUs, summing to 4.9 min.", "Together these used 20 vCPU-hours.", "These runs were for 6 cuts of its faces together."]}}